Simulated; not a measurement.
{"property": "formation energy and charge levels of a defect in a 2D semiconductor or insulator", "host": "monolayer MoTe₂ (2H)", "formula": "MoTe2", "defect": "Si on a site of Mo", "symbol": "Si_Mo", "series": ["Atoms on a site of Mo, in monolayer MoTe₂, with what is put in changing", "Monolayers with Si on the site of a cation, with the host changing"], "method": "Plane-wave PAW DFT in our DFT code, on a free-standing monolayer that repeats only in its plane, with no symmetry and no vibrations. r²SCAN+rVV10 made 90 rough relaxations in a cell of 36 sites at one k-point, from different sites, remade bonds, random moves and net spins, and from the lowest neutral shapes among 120 relaxations in the learned potential PET-MAD and in another. r²SCAN+rVV10 relaxed the lowest few at each charge in the main cell of 108 sites at Γ, and HSE06, which has no dispersion here, relaxed the lowest few of those, and each charge's shape at the next. r²SCAN+rVV10 also tried HSE06's lowest. rev-vdW-DF2 relaxed only r²SCAN+rVV10's lowest, or failing that HSE06's. Each of these three functionals has its own lattice, which is held. Forces were brought under 0.025 eV/Å. The charges from −2 to +2 were tried. The screened hybrid is a single point on HSE06's structure. It is r²SCAN with a share of exact exchange that follows the sheet's calculated screening, from 5% at short range to 100% at long range. Spin–orbit coupling is only in the values that name it, which are single points with any moment along the normal. Each listed charge's lowest state in the main cell was tested by our DFT code's search for lower electronic states. A charged cell is corrected to a lone defect by our own form of the dielectric-slab correction (after Komsa and others, Phys. Rev. X 4, 031044), with r²SCAN+rVV10's static polarisabilities and the far atoms' potentials. The large cell has 243 sites.", "lab_check_and_known_error": "This kind missed its lab check for levels, sites and ionisation energies, and passed it for the type of doping. The levels were measured by tunnelling in Mo and W dichalcogenides on substrates, while these sheets are free, and are themselves uncertain by 0.1 to 0.35 eV. With spin–orbit shifts added, HSE06's one-electron levels missed 21 measured depths by 0.30 eV on average (14% of the gap, against a mark of 10%), mostly by being shallower, and ordered 87% of clearly different pairs rightly. Its charge transition levels missed 12 by 0.29 eV (15%), the screened hybrid's by 0.27 (14%), and both ordered only 55% rightly. HSE06 had the measured type of doping in 24 of 26 cases, and the site, shape or spin in 10 of 14, some of them measured on thicker crystals, and two hosts' ionisation energies missed by 3% on average. Before doubtful measurements were set aside those were 25 of 29, 10 of 15 and, for three hosts, 6%. No formation energy was checked against a measurement. In r²SCAN+rVV10, and mostly in Mo and W dichalcogenides, a cell about twice as large moved formation energies and levels by 0.02 eV on average (under 1% of the mean energy or gap), though a shallow carrier's can move by 0.2. In that functional VASP repeated 49 formation energies to 0.02 eV on average (0.7% of their mean size), and 99 levels to under 0.01 eV (0.3% of the gap). In 59 cases from across this kind, a search with three times the starts found an HSE06 state that was over 0.1 eV lower (4% of a typical gap) at 10 of 195 charges, by up to 0.85 eV, though at none in a Mo or W dichalcogenide.", "definitions": "A defect counts as named while its guests stay near their sites and no other atom leaves its own by most of a bond. Other defects of the same atoms, such as swaps, weren't searched in full. Charge transition levels are thermodynamic, between the lowest shapes and spins found at each charge, and include the weakly screened energy of charging a sheet in vacuum. Of the band gaps, only the screened hybrid's and G₀W₀'s have that energy too, so a level just beyond another method's edge (a negative depth) can be inside a free sheet's gap. The screened hybrid's depths can be a few tenths of an eV too large, as its gap is mostly wider than G₀W₀'s and lacks spin–orbit coupling. A substrate or a dielectric would narrow the gap, and make donors and acceptors shallower. A carrier spreads over the cell if its mean weight on the outer half of the atoms is over 60% of that on all. A charge that is only such a carrier isn't counted, and a method that doesn't hold a charge has no value for its levels. A defect that is positive at mid-gap acts as a donor, and one that is negative as an acceptor, while a neutral one may still be a deep trap. There two charges are given where a level lies within 0.1 eV, and a neutral defect's spread carrier counts as given up. The screening length is 2π times the in-plane polarisability. One-electron levels are Kohn–Sham eigenvalues above that method's valence band, aligned by the far atoms with no charge correction. They're among the ten bands on either side of the last filled one, less those that spread over the cell. Without spin or spin–orbit coupling each holds two electrons. HSE06's solid reservoirs have r²SCAN+rVV10's cells, which are scaled to its own minimum unless they hold layers, chains or molecules. In a limit that is rich in one of the host's elements, the monolayer sets the other's, and no further compound is considered. A method in which the monolayer is unstable against its elements has no such limits. Heights count from the bent sheet, and nearest atoms are in Å from the defect's middle, with z along the normal. Moments are Hirshfeld's. A small v is a vacancy.", "notes": ["Si_Mo(+2) has another spin within 0.05 eV in HSE06, so its spin is undecided.", "Si_Mo(+1) has another spin within 0.05 eV in HSE06, so its spin is undecided.", "Si_Mo(+1) ended with another shape in rev-vdW-DF2 than it started with.", "Si_Mo(0) is counted, in r²SCAN+rVV10 and the runs that start from it, with another shape. There: One Si lies 0.31 Å along the normal and 0.87 Å sideways from a site of Mo, with 5 Te at 2.60 (×2), 2.64 (×2) and 2.81 Å and 2 Mo at 2.87 Å. From it, that site's other neighbours are 1 Te at 3.91 Å. The sheet bends by 0.2 Å across the cell.", "Si_Mo(0) has another spin within 0.05 eV in HSE06, so its spin is undecided.", "Si_Mo(0) has opposed moments in HSE06, which favours them, so it may be a broken-symmetry stand-in for the true spin state. Its largest moment is 0.8 μB there, and 0.5 in r²SCAN+rVV10.", "Si_Mo(-1) has opposed moments in HSE06, which favours them, so it may be a broken-symmetry stand-in for the true spin state. Its largest moment is 0.7 μB there, and 0.6 in r²SCAN+rVV10.", "Si_Mo(-2) has opposed moments in HSE06, which favours them, so it may be a broken-symmetry stand-in for the true spin state. Its largest moment is 0.6 μB there, and 0.0 in r²SCAN+rVV10.", "In the screened hybrid the charge -2 is stable over less than 0.15 eV, which is within the method's error."], "host_values": {"lattice_constants_Å": {"HSE06": [3.512], "r²SCAN+rVV10": [3.54], "rev-vdW-DF2": [3.538]}, "bonds_in_HSE06_Å": {"Mo–Te": [2.7]}, "band_gap_eV": {"HSE06": 1.57, "screened hybrid": 1.9, "r²SCAN+rVV10": 1.17, "rev-vdW-DF2": 1.11, "r²SCAN+rVV10 with spin–orbit coupling": 1.04, "G₀W₀ from r²SCAN, on HSE06's structure": 1.67}, "valence_band_from_the_vacuum_eV": {"HSE06": -5.22, "screened hybrid": -5.4, "r²SCAN+rVV10": -5.08, "rev-vdW-DF2": -5.08, "r²SCAN+rVV10 with spin–orbit coupling": -4.95}, "static_screening_length_in_r²SCAN+rVV10_Å": 67.6, "carriers_trapped_by_the_perfect_sheet": {"about": "In the same cells and methods, the sheet with no defect was searched for a pair of holes or of electrons that traps itself, from joined atoms and broken bonds, and in HSE06 for a single carrier, from a few distortions. A positive depth means that they are lower trapped than in the band, and a negative one that the state is metastable. No barrier to trapping was calculated, and none of this was checked against a measurement.", "states": [{"carriers": "an electron", "structure_in_HSE06": "No bond is made or broken. The largest moment is 0.78 μB, on Mo.", "transition": "(0/-1)", "below_the_conduction_band_eV": {"HSE06": -0.06, "screened hybrid": 0.02}}, {"carriers": "two electrons", "structure_in_HSE06": "No bond is made or broken. The largest moment is 0.80 μB, on Mo.", "transition": "(0/-2)", "below_the_conduction_band_eV": {"HSE06": -0.33, "screened hybrid": -0.24}}]}, "formation_energy_eV_per_formula_unit": {"HSE06": -1.0, "r²SCAN+rVV10": -0.66, "rev-vdW-DF2": -0.53}}, "formation_energy_when_neutral_eV": {"caution": "Some of these results are doubtful; see the notes after them.", "from diamond-structure Si and bcc Mo": {"HSE06": 3.09, "r²SCAN+rVV10": 2.92, "rev-vdW-DF2": 2.85, "r²SCAN+rVV10 in the large cell": 2.93}, "on the two limits": "They are lower bounds, since a guest's own compounds with the host's elements may form first, which can raise them by several eV.", "Mo-rich, with Si from diamond-structure Si": {"HSE06": 3.09, "r²SCAN+rVV10": 2.92, "rev-vdW-DF2": 2.85}, "Te-rich, with Si from diamond-structure Si": {"HSE06": 2.09, "r²SCAN+rVV10": 2.26, "rev-vdW-DF2": 2.32}, "notes_on_the_results": {"caution": ["At the charge 0, r²SCAN+rVV10 has another shape or spin than HSE06, and rev-vdW-DF2 starts from that."]}}, "charge_with_the_Fermi_level_at_mid_gap": {"HSE06": "0 or -1", "screened hybrid": "0 or -1", "r²SCAN+rVV10": "0", "rev-vdW-DF2": "0 or -1"}, "charges_stable_within_the_gap": {"HSE06": [1, 0, -1], "screened hybrid": [1, 0, -1, -2]}, "charge_transition_levels": [{"transition": "(+2/+1)", "from_the_vacuum_eV": {"HSE06": -5.55, "screened hybrid": -5.62, "r²SCAN+rVV10": -5.63, "rev-vdW-DF2": -5.61, "r²SCAN+rVV10 with spin–orbit coupling": -5.61, "r²SCAN+rVV10 in the large cell": -5.63}, "above_the_valence_band_eV": {"HSE06": -0.33, "screened hybrid": -0.22, "r²SCAN+rVV10": -0.56, "rev-vdW-DF2": -0.53, "r²SCAN+rVV10 with spin–orbit coupling": -0.67, "r²SCAN+rVV10 in the large cell": -0.56}, "below_the_conduction_band_eV": {"HSE06": 1.9, "screened hybrid": 2.12, "r²SCAN+rVV10": 1.73, "rev-vdW-DF2": 1.63, "r²SCAN+rVV10 with spin–orbit coupling": 1.71, "r²SCAN+rVV10 in the large cell": 1.73}}, {"transition": "(+1/0)", "caution": "Some of these results are doubtful; see the notes after them.", "from_the_vacuum_eV": {"HSE06": -5.02, "screened hybrid": -4.95, "r²SCAN+rVV10": -5.06, "rev-vdW-DF2": -5.14, "r²SCAN+rVV10 with spin–orbit coupling": -5.03, "r²SCAN+rVV10 in the large cell": -5.05}, "above_the_valence_band_eV": {"HSE06": 0.2, "screened hybrid": 0.44, "r²SCAN+rVV10": 0.02, "rev-vdW-DF2": -0.06, "r²SCAN+rVV10 with spin–orbit coupling": -0.09, "r²SCAN+rVV10 in the large cell": 0.03}, "below_the_conduction_band_eV": {"HSE06": 1.37, "screened hybrid": 1.46, "r²SCAN+rVV10": 1.16, "rev-vdW-DF2": 1.17, "r²SCAN+rVV10 with spin–orbit coupling": 1.13, "r²SCAN+rVV10 in the large cell": 1.15}, "notes_on_the_results": {"caution": ["At the charge 0, r²SCAN+rVV10 has another shape or spin than HSE06, and rev-vdW-DF2 starts from that."]}}, {"transition": "(0/-1)", "caution": "Some of these results are doubtful; see the notes after them.", "from_the_vacuum_eV": {"HSE06": -4.41, "screened hybrid": -4.43, "r²SCAN+rVV10": -4.38, "rev-vdW-DF2": -4.44, "r²SCAN+rVV10 with spin–orbit coupling": -4.36, "r²SCAN+rVV10 in the large cell": -4.39}, "above_the_valence_band_eV": {"HSE06": 0.8, "screened hybrid": 0.97, "r²SCAN+rVV10": 0.7, "rev-vdW-DF2": 0.64, "r²SCAN+rVV10 with spin–orbit coupling": 0.59, "r²SCAN+rVV10 in the large cell": 0.69}, "below_the_conduction_band_eV": {"HSE06": 0.77, "screened hybrid": 0.93, "r²SCAN+rVV10": 0.48, "rev-vdW-DF2": 0.47, "r²SCAN+rVV10 with spin–orbit coupling": 0.45, "r²SCAN+rVV10 in the large cell": 0.49}, "notes_on_the_results": {"caution": ["At the charge 0, r²SCAN+rVV10 has another shape or spin than HSE06, and rev-vdW-DF2 starts from that."]}}, {"transition": "(-1/-2)", "from_the_vacuum_eV": {"HSE06": -3.64, "screened hybrid": -3.63, "r²SCAN+rVV10": -3.7, "rev-vdW-DF2": -3.81, "r²SCAN+rVV10 with spin–orbit coupling": -3.68, "r²SCAN+rVV10 in the large cell": -3.71}, "above_the_valence_band_eV": {"HSE06": 1.58, "screened hybrid": 1.77, "r²SCAN+rVV10": 1.37, "rev-vdW-DF2": 1.27, "r²SCAN+rVV10 with spin–orbit coupling": 1.26, "r²SCAN+rVV10 in the large cell": 1.36}, "below_the_conduction_band_eV": {"HSE06": -0.01, "screened hybrid": 0.13, "r²SCAN+rVV10": -0.2, "rev-vdW-DF2": -0.16, "r²SCAN+rVV10 with spin–orbit coupling": -0.22, "r²SCAN+rVV10 in the large cell": -0.19}, "notes_on_the_results": {"caution": ["In HSE06 and the screened hybrid the perfect sheet's own level for trapped electrons is deeper than this one or within 0.2 eV of it, so in this step the defect holds them little better, if at all."]}}], "agreement_of_the_methods": "HSE06, r²SCAN+rVV10 and rev-vdW-DF2 agree on the sign of the formation energy from the elements, and span 0.24 eV, or 8% of the largest. HSE06, screened hybrid, r²SCAN+rVV10 and rev-vdW-DF2 agree on its charge at mid-gap, though a level lies close to there. From the vacuum, the 4 functionals' (+2/+1) levels span 0.08 eV, or 5% of HSE06's gap. From the vacuum, the 4 functionals' (+1/0) levels span 0.19 eV, or 12% of HSE06's gap. From the vacuum, the 4 functionals' (0/-1) levels span 0.06 eV, or 4% of HSE06's gap. From the vacuum, the 4 functionals' (-1/-2) levels span 0.18 eV, or 11% of HSE06's gap.", "states": [{"charge": 2, "method": "HSE06", "net_spin_μB": 2, "structure": "One Si lies 1.21 Å sideways from a site of Mo, with 4 Te at 2.59 Å and 2 Mo at 2.64 Å. From it, that site's other neighbours are 2 Te at 3.49 Å. Of the host's atoms, these have drawn together: Te–Te from 3.57 to 2.72 Å.", "largest_moments_μB": ["Mo 0.51", "Mo 0.51", "Mo 0.40", "Mo 0.40", "Mo 0.21", "Mo 0.21", "Mo -0.13"], "Bader_charges_e": ["Si +0.54"], "one_electron_levels_in_the_gap_eV": {"HSE06": ["1.07 (×2): up, empty, 56% on Te, 42% on Mo", "1.20: up, empty, 60% on Mo, 36% on Te", "1.46: up, empty, 48% on Mo, 44% on Te, 8% on Si", "1.52: up, empty, 61% on Mo, 38% on Te", "0.73: down, empty, 67% on Mo, 30% on Te", "0.81: down, empty, 69% on Mo, 30% on Te", "1.12: down, empty, 84% on Te, 15% on Mo", "1.45: down, empty, 73% on Mo, 25% on Te", "1.53: down, empty, 47% on Mo, 44% on Te, 9% on Si"], "r²SCAN+rVV10 with spin–orbit coupling": ["0.25: empty", "0.32: empty", "0.51: empty", "0.54: empty", "0.68: empty", "0.81: empty", "0.93: empty", "1.02 (×2): empty"]}, "charge_correction_eV": 2.6, "nearest_atoms": ["Si 0.00 0.00 0.00", "Te -2.79 -1.61 1.36", "Te -2.79 -1.61 -1.36", "Te -1.09 1.54 1.77", "Te -1.09 1.54 -1.77", "Te 0.79 -1.72 1.77", "Te 0.79 -1.72 -1.77", "Mo 2.58 -0.53 0.00", "Mo 0.83 2.50 0.00", "Te 2.54 1.46 1.84", "Te 2.54 1.46 -1.84", "Mo -2.89 2.58 0.00", "Mo 0.79 -3.79 0.00", "Mo -2.93 -3.93 0.00", "Mo -4.87 -0.57 0.00"], "next_states_found": [{"higher_by_eV": {"HSE06": 0.01}, "net_spin_μB": 0, "structure": "One Si lies 1.22 Å sideways from a site of Mo, with 4 Te at 2.59 Å and 2 Mo at 2.64 Å. From it, that site's other neighbours are 2 Te at 3.49 Å. Of the host's atoms, these have drawn together: Te–Te from 3.57 to 2.72 Å. Its moments are opposed (a broken-symmetry state), so this isn't a true gap between multiplets."}, {"higher_by_eV": {"HSE06": 0.21}, "net_spin_μB": 2, "structure": "One Si lies 1.17 Å sideways from a site of Mo, with 4 Te at 2.58 Å and 2 Mo at 2.66 Å. From it, that site's other neighbours are 2 Te at 3.67 Å."}]}, {"charge": 1, "method": "HSE06", "net_spin_μB": 3, "structure": "One Si lies 1.17 Å sideways from a site of Mo, with 4 Te at 2.57 Å and 2 Mo at 2.67 Å. From it, that site's other neighbours are 2 Te at 3.64 and 3.66 Å.", "largest_moments_μB": ["Mo 0.65", "Mo 0.65", "Te 0.44", "Te 0.44", "Mo 0.28", "Mo 0.28", "Mo 0.17"], "Bader_charges_e": ["Si +0.60"], "one_electron_levels_in_the_gap_eV": {"HSE06": ["1.13: up, empty, 73% on Mo, 27% on Te", "1.40: up, empty, 52% on Mo, 41% on Te, 7% on Si", "1.49: up, empty, 56% on Mo, 40% on Te", "0.82: down, empty, 71% on Mo, 28% on Te", "1.02: down, empty, 61% on Mo, 34% on Te, 5% on Si", "1.07: down, empty, 85% on Te, 14% on Mo"], "r²SCAN+rVV10 with spin–orbit coupling": ["0.35: empty", "0.52: empty", "0.59: empty", "0.74: empty", "0.95: empty"]}, "charge_correction_eV": 0.65, "nearest_atoms": ["Si 0.00 0.00 0.01", "Te -1.05 1.55 1.77", "Te -1.05 1.54 -1.77", "Te 0.82 -1.68 1.77", "Te 0.81 -1.68 -1.77", "Te -2.84 -1.64 1.60", "Te -2.84 -1.64 -1.61", "Mo 2.62 -0.52 0.00", "Mo 0.86 2.53 0.00", "Te 2.57 1.48 1.83", "Te 2.56 1.48 -1.82", "Mo -2.84 2.61 0.00", "Mo 0.84 -3.76 0.00", "Mo -4.73 -0.61 0.00", "Mo -2.89 -3.79 0.00"], "next_states_found": [{"higher_by_eV": {"HSE06": 0.02}, "net_spin_μB": 1, "structure": "One Si lies 1.20 Å sideways from a site of Mo, with 4 Te at 2.58 Å and 2 Mo at 2.64 and 2.66 Å. From it, that site's other neighbours are 2 Te at 3.47 Å. Of the host's atoms, these have drawn together: Te–Te from 3.57 to 2.71 Å. Its moments are opposed (a broken-symmetry state), so this isn't a true gap between multiplets."}, {"higher_by_eV": {"HSE06": 0.03}, "net_spin_μB": 1, "structure": "One Si lies 1.16 Å sideways from a site of Mo, with 4 Te at 2.58 Å and 2 Mo at 2.67 Å. From it, that site's other neighbours are 2 Te at 3.59 and 3.69 Å. Its moments are opposed (a broken-symmetry state), so this isn't a true gap between multiplets."}]}, {"charge": 0, "method": "HSE06", "net_spin_μB": 2, "structure": "One Si lies 1.19 Å sideways from a site of Mo, with 4 Te at 2.57 Å and 2 Mo at 2.67 Å. From it, that site's other neighbours are 2 Te at 3.66 Å.", "largest_moments_μB": ["Mo 0.76", "Mo 0.76", "Te 0.51", "Te 0.51", "Mo -0.48", "Mo -0.48", "Mo 0.16"], "Bader_charges_e": ["Si +0.58"], "one_electron_levels_in_the_gap_eV": {"HSE06": ["0.13: up, filled, 70% on Mo, 29% on Te", "1.47 (×2): up, empty, 59% on Mo, 35% on Te, 6% on Si", "0.16: down, filled, 70% on Mo, 29% on Te", "1.03: down, empty, 55% on Mo, 40% on Te", "1.11: down, empty, 85% on Te, 14% on Mo", "1.47: down, empty, 71% on Mo, 26% on Te", "1.51: down, empty, 50% on Mo, 43% on Te, 7% on Si"], "r²SCAN+rVV10 with spin–orbit coupling": ["0.05 (×2): filled", "0.46: empty", "0.50: empty", "0.79: empty"]}, "nearest_atoms": ["Si 0.00 0.00 0.00", "Te -1.07 1.54 1.77", "Te -1.07 1.54 -1.76", "Te 0.80 -1.70 1.77", "Te 0.80 -1.69 -1.76", "Te -2.84 -1.64 1.61", "Te -2.85 -1.64 -1.62", "Mo 0.82 2.54 0.00", "Mo 2.61 -0.56 0.00", "Te 2.54 1.47 1.81", "Te 2.54 1.47 -1.81", "Mo -2.84 2.61 0.00", "Mo 0.84 -3.77 0.00", "Mo -2.92 -3.77 0.00", "Mo -4.73 -0.64 0.00"], "next_states_found": [{"higher_by_eV": {"HSE06": 0.02}, "net_spin_μB": 2, "structure": "One Si lies 0.30 Å along the normal and 0.83 Å sideways from a site of Mo, with 5 Te at 2.59 (×2), 2.62 (×2) and 2.78 Å and 2 Mo at 2.88 Å. From it, that site's other neighbours are 1 Te at 3.85 Å. The sheet bends by 0.1 Å across the cell."}, {"higher_by_eV": {"HSE06": 0.04}, "net_spin_μB": 0, "structure": "One Si lies 0.30 Å along the normal and 0.83 Å sideways from a site of Mo, with 5 Te at 2.59 (×2), 2.61 (×2) and 2.78 Å and 2 Mo at 2.88 Å. From it, that site's other neighbours are 1 Te at 3.87 Å. The sheet bends by 0.1 Å across the cell. Its moments are opposed (a broken-symmetry state), so this isn't a true gap between multiplets."}]}, {"charge": -1, "method": "HSE06", "net_spin_μB": 1, "structure": "One Si lies 0.27 Å along the normal and 0.84 Å sideways from a site of Mo, with 5 Te at 2.60 (×4) and 2.76 Å and 2 Mo at 2.89 Å. From it, that site's other neighbours are 1 Te at 3.80 Å.", "largest_moments_μB": ["Mo 0.74", "Mo 0.74", "Mo -0.54", "Mo -0.54", "Te 0.39", "Mo 0.19", "Mo 0.07"], "Bader_charges_e": ["Si +0.67"], "one_electron_levels_in_the_gap_eV": {"HSE06": ["0.26: up, filled, 64% on Mo, 33% on Te", "0.17: down, filled, 70% on Mo, 29% on Te", "0.23: down, filled, 60% on Te, 35% on Mo, 5% on Si", "0.99: down, empty, 57% on Te, 42% on Mo"], "r²SCAN+rVV10 with spin–orbit coupling": ["0.02: filled", "0.09: filled", "0.21 (×2): filled", "0.54: empty"]}, "charge_correction_eV": 0.64, "nearest_atoms": ["Si 0.00 0.00 0.30", "Te -2.23 -1.29 1.28", "Te -0.79 1.60 -1.60", "Te 0.99 -1.49 -1.60", "Te 1.20 -1.58 1.98", "Te -0.77 1.83 1.98", "Mo 2.86 -0.39 0.12", "Mo 1.09 2.67 0.12", "Te -2.64 -1.52 -1.96", "Te 2.82 1.63 1.91", "Mo -2.59 -3.54 -0.16", "Mo -4.36 -0.47 -0.16", "Mo -2.53 2.81 0.07", "Mo 1.17 -3.60 0.07", "Te 2.78 1.60 -1.70"]}, {"charge": -2, "method": "HSE06", "net_spin_μB": 0, "structure": "One Si lies 0.26 Å along the normal and 0.80 Å sideways from a site of Mo, with 5 Te at 2.59 (×2), 2.61 (×2) and 2.71 Å and 2 Mo at 2.92 Å. From it, that site's other neighbours are 1 Te at 3.85 Å.", "largest_moments_μB": ["Mo -0.64", "Mo -0.64", "Mo 0.62", "Mo 0.62", "Mo 0.16", "Mo 0.11", "Mo 0.11"], "Bader_charges_e": ["Si +0.70"], "one_electron_levels_in_the_gap_eV": {"HSE06": ["0.03: up, filled, 60% on Mo, 34% on Te, 5% on Si", "0.16: up, filled, 68% on Mo, 30% on Te", "0.36: up, filled, 73% on Te, 24% on Mo", "0.40: up, filled, 66% on Mo, 32% on Te", "0.23 (×2): down, filled, 52% on Mo, 46% on Te", "0.59: down, filled, 52% on Te, 46% on Mo"], "r²SCAN+rVV10 with spin–orbit coupling": ["0.14 (×2): filled", "0.33 (×2): filled", "0.38 (×2): filled"]}, "charge_correction_eV": 2.6, "nearest_atoms": ["Si 0.00 0.00 0.28", "Te -2.20 -1.27 1.24", "Te 1.02 -1.47 -1.59", "Te -0.77 1.62 -1.59", "Te 1.23 -1.57 1.97", "Te -0.75 1.85 1.97", "Mo 1.12 2.69 0.12", "Mo 2.90 -0.38 0.12", "Te -2.64 -1.53 -2.06", "Mo -2.56 -3.54 -0.15", "Mo -4.34 -0.45 -0.15", "Te 2.85 1.65 1.90", "Mo 1.21 -3.58 0.07", "Mo -2.49 2.84 0.07", "Te 2.80 1.62 -1.70"], "next_states_found": [{"higher_by_eV": {"HSE06": 0.07}, "net_spin_μB": 0, "structure": "One Si lies 0.25 Å along the normal and 0.82 Å sideways from a site of Mo, with 5 Te at 2.59 (×2), 2.61 (×2) and 2.72 Å and 2 Mo at 2.91 Å. From it, that site's other neighbours are 1 Te at 3.84 Å."}, {"higher_by_eV": {"HSE06": 0.25}, "net_spin_μB": 2, "structure": "One Si lies 0.27 Å along the normal and 0.79 Å sideways from a site of Mo, with 5 Te at 2.60 (×3), 2.62 and 2.71 Å and 2 Mo at 2.94 Å. From it, that site's other neighbours are 1 Te at 3.88 Å. The sheet bends by 0.2 Å across the cell. Its moments are opposed (a broken-symmetry state), so this isn't a true gap between multiplets."}]}], "lowest_neutral_shapes_of_the_search": [{"method": "r²SCAN+rVV10, roughly, in the small cell", "above_the_lowest_eV": 0.0, "net_spin_μB": 2, "structure": "One Si lies 0.31 Å along the normal and 0.89 Å sideways from a site of Mo, with 5 Te at 2.59 (×2), 2.63 (×2) and 2.90 Å and 2 Mo at 2.88 Å. From it, that site's other neighbours are 1 Te at 3.91 Å."}, {"method": "r²SCAN+rVV10, roughly, in the small cell", "above_the_lowest_eV": 0.33, "net_spin_μB": 2, "structure": "One Si lies 0.07 Å sideways from a site of Mo, with 6 Te at 2.68 (×4) and 2.80 (×2) Å."}, {"method": "r²SCAN+rVV10, roughly, in the small cell", "above_the_lowest_eV": 0.42, "net_spin_μB": 4, "structure": "One Si lies 1.25 Å sideways from a site of Mo, with 4 Te at 2.60 Å and 2 Mo at 2.68 Å. From it, that site's other neighbours are 2 Te at 3.64 and 3.76 Å."}, {"method": "r²SCAN+rVV10, roughly, in the small cell", "above_the_lowest_eV": 0.44, "net_spin_μB": 4, "structure": "One Si lies 0.16 Å along the normal and 1.08 Å sideways from a site of Mo, with 4 Te at 2.61 Å and 2 Mo at 2.72 and 2.76 Å. From it, that site's other neighbours are 2 Te at 3.12 and 3.89 Å."}], "run_times": ["r²SCAN+rVV10 single point in our DFT code (36 atoms): 14 s on 4 vCPUs (AMD EPYC).", "r²SCAN+rVV10 rough relaxations of the search, up to eight in turn, in our DFT code, 22 runs (36 atoms): 61 to 1,164 s each on 4 vCPUs (AMD EPYC, Intel Xeon).", "relaxations with a learned potential, and not DFT (36 atoms): 9 s on one shared H100.", "relaxations with the learned potential PET-MAD, and not DFT (36 atoms): 102 s on 16 vCPUs (AMD EPYC).", "r²SCAN+rVV10 single point in our DFT code, 7 runs (108 atoms): 43 to 237 s each on 16 vCPUs (AMD EPYC, Intel Xeon).", "r²SCAN+rVV10 relaxation in our DFT code, 18 runs (108 atoms): 80 to 620 s each on 16 vCPUs (AMD EPYC, AMD EPYC 9755, Intel Xeon).", "HSE06 single point in our DFT code (108 atoms): 14 s on one H100.", "HSE06 relaxation in our DFT code, 3 runs (108 atoms): 488 to 657 s each on 16 vCPUs (AMD EPYC, Intel Xeon).", "HSE06 relaxation in our DFT code, 14 runs (108 atoms): 12 to 82 s each on one H200.", "HSE06 relaxation in our DFT code, 2 runs (108 atoms): 34 to 38 s each on one H100.", "HSE06 search for a lower electronic state in our DFT code, 3 runs (108 atoms): 53 to 58 s each on one H100.", "r²SCAN+rVV10 search for a lower electronic state in our DFT code, 8 runs (108 atoms): 310 to 2,902 s each on 16 vCPUs (AMD EPYC, Intel Xeon).", "screened hybrid single point in our DFT code (108 atoms): 31 s on one H200.", "screened hybrid single point with a search for a lower electronic state in our DFT code (108 atoms): 135 s on one H100.", "rev-vdW-DF2 single point in our DFT code (108 atoms): 26 s on 16 vCPUs (AMD EPYC).", "rev-vdW-DF2 relaxation with a search for a lower electronic state in our DFT code, 5 runs (108 atoms): 102 to 909 s each on 16 vCPUs (AMD EPYC, Intel Xeon).", "r²SCAN+rVV10 spin–orbit single point in our DFT code (108 atoms): 15 s on one H200.", "r²SCAN+rVV10 spin–orbit single point with a search for a lower electronic state in our DFT code (108 atoms): 3,405 s on 32 vCPUs (Intel Xeon).", "r²SCAN+rVV10 single point in our DFT code (243 atoms): 141 s on 32 vCPUs (AMD EPYC).", "r²SCAN+rVV10 relaxation in our DFT code (243 atoms): 471 s on 32 vCPUs (AMD EPYC).", "HSE06 search for a lower electronic state in our DFT code, 4 runs (108 atoms): 52 to 63 s each on one H200.", "screened hybrid single point with a search for a lower electronic state in our DFT code, 4 runs (108 atoms): 131 to 172 s each on one H200.", "r²SCAN+rVV10 spin–orbit single point with a search for a lower electronic state in our DFT code, 4 runs (108 atoms): 26 to 59 s each on one H200.", "r²SCAN+rVV10 relaxation in our DFT code, 4 runs (243 atoms): 18 to 36 s each on one H200."]}